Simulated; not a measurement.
{"series": "Responses to fields and strains: AlN with 12 X on cation sites, in a cell of 48 formula units, with the dopants in quasi-random arrangement 2, stress-free", "what_changes": "the element X", "about": "These values are gathered from the members' own records, and the series may have further members that aren't given here. A pair of members is compared in the methods that have both. The methods disagree on it if two put it in opposite orders, each by more than any stated margin, and it's otherwise too close to tell if one is within that margin. Signs are counted likewise. A percentage is null where the mean size is within the margin. Agreement between methods doesn't show that they're right.", "quantities": [{"quantity": "the wurtzite phase's static permittivity along c", "methods_and_checks": ["DFT, for one domain at 0 K, from structures that the learned potential PET-MAD proposed. Each functional has its own relaxations. Against measurements, the static permittivity of stress-free cells in r²SCAN+rVV10 had errors of −35 to +15% (9 values) in AlN and its alloys."], "members": [{"member": "Sc", "r²SCAN+rVV10": 11.78, "r²SCAN": 11.79, "PBEsol": 12.6, "LDA": 12.37, "HSE06": 11.67}, {"member": "B", "r²SCAN+rVV10": 10.08, "r²SCAN": 10.12, "PBEsol": 10.54, "LDA": 10.21, "HSE06": 9.86}, {"member": "Y", "r²SCAN+rVV10": 12.2, "r²SCAN": 12.24, "PBEsol": 13.0, "LDA": 12.71, "HSE06": 12.15}, {"member": "La", "r²SCAN+rVV10": 15.6, "r²SCAN": 15.93, "PBEsol": 16.37, "LDA": 15.92, "HSE06": 15.5}, {"member": "In", "r²SCAN+rVV10": 10.1, "r²SCAN": 10.15, "PBEsol": 10.78, "LDA": 10.43, "HSE06": 9.96}], "agreement": {"margin": 0.05, "all methods": {"on_each_member's_sign": {"agree": 5, "disagree": 0}, "on_each_pair's_order": {"agree": 9, "disagree": 0, "too_close_to_tell": 1}}, "r²SCAN against r²SCAN+rVV10": {"on_each_member's_sign": {"agree": 5, "disagree": 0}, "on_each_pair's_order": {"agree": 9, "disagree": 0, "too_close_to_tell": 1}, "mean_difference": 0.094, "mean_absolute_difference_as_percent_of_the_mean_size": 0.8, "mean_absolute_difference_in_changes_between_members_as_percent_of_their_mean_size": 4.9}, "PBEsol against r²SCAN+rVV10": {"on_each_member's_sign": {"agree": 5, "disagree": 0}, "on_each_pair's_order": {"agree": 9, "disagree": 0, "too_close_to_tell": 1}, "mean_difference": 0.706, "mean_absolute_difference_as_percent_of_the_mean_size": 5.9, "mean_absolute_difference_in_changes_between_members_as_percent_of_their_mean_size": 6.4}, "LDA against r²SCAN+rVV10": {"on_each_member's_sign": {"agree": 5, "disagree": 0}, "on_each_pair's_order": {"agree": 9, "disagree": 0, "too_close_to_tell": 1}, "mean_difference": 0.376, "mean_absolute_difference_as_percent_of_the_mean_size": 3.1, "mean_absolute_difference_in_changes_between_members_as_percent_of_their_mean_size": 8.4}, "HSE06 against r²SCAN+rVV10": {"on_each_member's_sign": {"agree": 5, "disagree": 0}, "on_each_pair's_order": {"agree": 9, "disagree": 0, "too_close_to_tell": 1}, "mean_difference": -0.124, "mean_absolute_difference_as_percent_of_the_mean_size": 1.0, "mean_absolute_difference_in_changes_between_members_as_percent_of_their_mean_size": 2.9}}}, {"quantity": "the wurtzite phase's e33, in C/m²", "methods_and_checks": ["DFT, for one domain at 0 K, from structures that the learned potential PET-MAD proposed. Each functional has its own relaxations. Against measurements, the constants e of stress-free cells in r²SCAN+rVV10 had errors of −13 to +24% (14 values) in AlN and its alloys."], "members": [{"member": "Sc", "r²SCAN+rVV10": 2.23, "r²SCAN": 2.15, "PBEsol": 2.34, "LDA": 2.46, "HSE06": 2.24}, {"member": "B", "r²SCAN+rVV10": 1.24, "r²SCAN": 1.19, "PBEsol": 1.43, "LDA": 1.51, "HSE06": 1.35}, {"member": "Y", "r²SCAN+rVV10": 1.97, "r²SCAN": 1.91, "PBEsol": 2.09, "LDA": 2.17, "HSE06": 2.0}, {"member": "La", "r²SCAN+rVV10": 1.03, "r²SCAN": 0.85, "PBEsol": 1.2, "LDA": 1.29, "HSE06": 0.91}, {"member": "In", "r²SCAN+rVV10": 1.35, "r²SCAN": 1.3, "PBEsol": 1.36, "LDA": 1.41, "HSE06": 1.33}], "agreement": {"margin": 0.015, "all methods": {"on_each_member's_sign": {"agree": 5, "disagree": 0}, "on_each_pair's_order": {"agree": 9, "disagree": 1}}, "r²SCAN against r²SCAN+rVV10": {"on_each_member's_sign": {"agree": 5, "disagree": 0}, "on_each_pair's_order": {"agree": 10, "disagree": 0}, "mean_difference": -0.084, "mean_absolute_difference_as_percent_of_the_mean_size": 5.4, "mean_absolute_difference_in_changes_between_members_as_percent_of_their_mean_size": 9.3}, "PBEsol against r²SCAN+rVV10": {"on_each_member's_sign": {"agree": 5, "disagree": 0}, "on_each_pair's_order": {"agree": 9, "disagree": 1}, "mean_difference": 0.12, "mean_absolute_difference_as_percent_of_the_mean_size": 7.7, "mean_absolute_difference_in_changes_between_members_as_percent_of_their_mean_size": 13.4}, "LDA against r²SCAN+rVV10": {"on_each_member's_sign": {"agree": 5, "disagree": 0}, "on_each_pair's_order": {"agree": 9, "disagree": 1}, "mean_difference": 0.204, "mean_absolute_difference_as_percent_of_the_mean_size": 13.0, "mean_absolute_difference_in_changes_between_members_as_percent_of_their_mean_size": 15.3}, "HSE06 against r²SCAN+rVV10": {"on_each_member's_sign": {"agree": 5, "disagree": 0}, "on_each_pair's_order": {"agree": 9, "disagree": 1}, "mean_difference": 0.002, "mean_absolute_difference_as_percent_of_the_mean_size": 3.7, "mean_absolute_difference_in_changes_between_members_as_percent_of_their_mean_size": 16.3}}}, {"quantity": "the wurtzite phase's d33 with its plane clamped, in pm/V", "methods_and_checks": ["DFT, for one domain at 0 K, from structures that the learned potential PET-MAD proposed. Each functional has its own relaxations. Against measurements, the constants d of stress-free cells in r²SCAN+rVV10 had errors of −22 to +28% (9 values) in AlN and its alloys."], "members": [{"member": "Sc", "r²SCAN+rVV10": 9.03, "r²SCAN": 8.61, "PBEsol": 10.47, "LDA": 10.78, "HSE06": 9.15}, {"member": "B", "r²SCAN+rVV10": 2.94, "r²SCAN": 2.82, "PBEsol": 3.59, "LDA": 3.59, "HSE06": 3.16}, {"member": "Y", "r²SCAN+rVV10": 7.87, "r²SCAN": 7.61, "PBEsol": 9.13, "LDA": 9.05, "HSE06": 8.06}, {"member": "La", "note": "Its own record lists a doubt. The wurtzite phase's softest strain has a modulus of 17 GPa in r²SCAN+rVV10, 44 GPa in r²SCAN, 48 GPa in PBEsol, 51 GPa in LDA and 44 GPa in HSE06, so the constants d that involve it are uncertain.", "r²SCAN+rVV10": 4.07, "r²SCAN": 3.49, "PBEsol": 4.98, "LDA": 5.05, "HSE06": 3.71}, {"member": "In", "r²SCAN+rVV10": 3.91, "r²SCAN": 3.78, "PBEsol": 4.18, "LDA": 4.12, "HSE06": 3.85}], "agreement": {"margin": 0.05, "all methods": {"on_each_member's_sign": {"agree": 5, "disagree": 0}, "on_each_pair's_order": {"agree": 9, "disagree": 1}}, "r²SCAN against r²SCAN+rVV10": {"on_each_member's_sign": {"agree": 5, "disagree": 0}, "on_each_pair's_order": {"agree": 9, "disagree": 1}, "mean_difference": -0.302, "mean_absolute_difference_as_percent_of_the_mean_size": 5.4, "mean_absolute_difference_in_changes_between_members_as_percent_of_their_mean_size": 7.5}, "PBEsol against r²SCAN+rVV10": {"on_each_member's_sign": {"agree": 5, "disagree": 0}, "on_each_pair's_order": {"agree": 10, "disagree": 0}, "mean_difference": 0.906, "mean_absolute_difference_as_percent_of_the_mean_size": 16.3, "mean_absolute_difference_in_changes_between_members_as_percent_of_their_mean_size": 18.3}, "LDA against r²SCAN+rVV10": {"on_each_member's_sign": {"agree": 5, "disagree": 0}, "on_each_pair's_order": {"agree": 10, "disagree": 0}, "mean_difference": 0.954, "mean_absolute_difference_as_percent_of_the_mean_size": 17.1, "mean_absolute_difference_in_changes_between_members_as_percent_of_their_mean_size": 22.4}, "HSE06 against r²SCAN+rVV10": {"on_each_member's_sign": {"agree": 5, "disagree": 0}, "on_each_pair's_order": {"agree": 9, "disagree": 1}, "mean_difference": 0.022, "mean_absolute_difference_as_percent_of_the_mean_size": 3.4, "mean_absolute_difference_in_changes_between_members_as_percent_of_their_mean_size": 8.7}}}, {"quantity": "the wurtzite phase's thickness coupling kt², in %", "methods_and_checks": ["DFT, for one domain at 0 K, from structures that the learned potential PET-MAD proposed. Each functional has its own relaxations. Against measurements, the coupling of stress-free cells in r²SCAN+rVV10 had errors of −4 to +94% (7 values) in AlN and its alloys."], "members": [{"member": "Sc", "r²SCAN+rVV10": 16.2, "r²SCAN": 15.0, "PBEsol": 18.0, "LDA": 19.5, "HSE06": 16.5}, {"member": "B", "r²SCAN+rVV10": 3.9, "r²SCAN": 3.6, "PBEsol": 5.2, "LDA": 5.6, "HSE06": 4.7}, {"member": "Y", "r²SCAN+rVV10": 12.6, "r²SCAN": 11.8, "PBEsol": 14.2, "LDA": 14.8, "HSE06": 13.0}, {"member": "La", "r²SCAN+rVV10": 2.9, "r²SCAN": 2.1, "PBEsol": 4.0, "LDA": 4.4, "HSE06": 2.4}, {"member": "In", "r²SCAN+rVV10": 5.6, "r²SCAN": 5.2, "PBEsol": 5.6, "LDA": 5.9, "HSE06": 5.5}], "agreement": {"margin": 0.15, "all methods": {"on_each_member's_sign": {"agree": 5, "disagree": 0}, "on_each_pair's_order": {"agree": 10, "disagree": 0}}, "r²SCAN against r²SCAN+rVV10": {"on_each_member's_sign": {"agree": 5, "disagree": 0}, "on_each_pair's_order": {"agree": 10, "disagree": 0}, "mean_difference": -0.7, "mean_absolute_difference_as_percent_of_the_mean_size": 8.5, "mean_absolute_difference_in_changes_between_members_as_percent_of_their_mean_size": 6.2}, "PBEsol against r²SCAN+rVV10": {"on_each_member's_sign": {"agree": 5, "disagree": 0}, "on_each_pair's_order": {"agree": 10, "disagree": 0}, "mean_difference": 1.16, "mean_absolute_difference_as_percent_of_the_mean_size": 14.1, "mean_absolute_difference_in_changes_between_members_as_percent_of_their_mean_size": 11.6}, "LDA against r²SCAN+rVV10": {"on_each_member's_sign": {"agree": 5, "disagree": 0}, "on_each_pair's_order": {"agree": 10, "disagree": 0}, "mean_difference": 1.8, "mean_absolute_difference_as_percent_of_the_mean_size": 21.8, "mean_absolute_difference_in_changes_between_members_as_percent_of_their_mean_size": 19.0}, "HSE06 against r²SCAN+rVV10": {"on_each_member's_sign": {"agree": 5, "disagree": 0}, "on_each_pair's_order": {"agree": 10, "disagree": 0}, "mean_difference": 0.18, "mean_absolute_difference_as_percent_of_the_mean_size": 5.1, "mean_absolute_difference_in_changes_between_members_as_percent_of_their_mean_size": 8.8}}}, {"quantity": "the wurtzite phase's C33, in GPa", "methods_and_checks": ["DFT, for one domain at 0 K, from structures that the learned potential PET-MAD proposed. Each functional has its own relaxations. Against measurements, the stiffness of stress-free cells in r²SCAN+rVV10 had errors of −16 to +14% (19 values) in AlN and its alloys."], "members": [{"member": "Sc", "r²SCAN+rVV10": 247.0, "r²SCAN": 249.0, "PBEsol": 223.0, "LDA": 228.0, "HSE06": 245.0}, {"member": "B", "r²SCAN+rVV10": 423.0, "r²SCAN": 421.0, "PBEsol": 400.0, "LDA": 419.0, "HSE06": 427.0}, {"member": "Y", "r²SCAN+rVV10": 251.0, "r²SCAN": 251.0, "PBEsol": 229.0, "LDA": 239.0, "HSE06": 248.0}, {"member": "La", "r²SCAN+rVV10": 253.0, "r²SCAN": 244.0, "PBEsol": 241.0, "LDA": 255.0, "HSE06": 245.0}, {"member": "In", "r²SCAN+rVV10": 345.0, "r²SCAN": 343.0, "PBEsol": 325.0, "LDA": 342.0, "HSE06": 346.0}], "agreement": {"margin": 1.5, "all methods": {"on_each_member's_sign": {"agree": 5, "disagree": 0}, "on_each_pair's_order": {"agree": 8, "disagree": 2}}, "r²SCAN against r²SCAN+rVV10": {"on_each_member's_sign": {"agree": 5, "disagree": 0}, "on_each_pair's_order": {"agree": 8, "disagree": 2}, "mean_difference": -2.2, "mean_absolute_difference_as_percent_of_the_mean_size": 1.0, "mean_absolute_difference_in_changes_between_members_as_percent_of_their_mean_size": 5.4}, "PBEsol against r²SCAN+rVV10": {"on_each_member's_sign": {"agree": 5, "disagree": 0}, "on_each_pair's_order": {"agree": 10, "disagree": 0}, "mean_difference": -20.2, "mean_absolute_difference_as_percent_of_the_mean_size": 6.6, "mean_absolute_difference_in_changes_between_members_as_percent_of_their_mean_size": 6.1}, "LDA against r²SCAN+rVV10": {"on_each_member's_sign": {"agree": 5, "disagree": 0}, "on_each_pair's_order": {"agree": 10, "disagree": 0}, "mean_difference": -7.2, "mean_absolute_difference_as_percent_of_the_mean_size": 2.6, "mean_absolute_difference_in_changes_between_members_as_percent_of_their_mean_size": 11.4}, "HSE06 against r²SCAN+rVV10": {"on_each_member's_sign": {"agree": 5, "disagree": 0}, "on_each_pair's_order": {"agree": 8, "disagree": 1, "too_close_to_tell": 1}, "mean_difference": -1.6, "mean_absolute_difference_as_percent_of_the_mean_size": 1.2, "mean_absolute_difference_in_changes_between_members_as_percent_of_their_mean_size": 6.3}}}]}